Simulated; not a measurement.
{"formula": "VRu2Rh8", "space_group": "C2/m", "property": "Bader charges", "method": {"name": "r²SCAN, with Bader's analysis of the density", "program": "our DFT code", "known_error": "In our tests on over 100 crystals, our DFT code's and VASP's mean charges of an element differed by 0.01 e in the median, and by about 0.3 e at most, in perchlorates, where our DFT code's match a calculation with all the electrons."}, "notes": ["Sites are numbered by element in the order of the structure's list, and are given only where an element's atoms differ by 0.05 e or more.", "A Bader charge is not an oxidation state: in a salt it's usually smaller, and in an alloy it also counts how the atoms share the space.", "Our own script averages the atoms' charges, and gives any maximum of the density on a bond between two like atoms of a non-metal or metalloid to those atoms.", "Electrons between the atoms, as in an electride, count as an atom's unless the density has a maximum there."], "structure": {"cell": {"a": 13.674, "b": 3.79, "c": 5.98, "beta": 105.11}, "sites": [["V", "2a", 0, 0, 0], ["Ru", "4i", 0.2743, 0, 0.3691], ["Rh", "4i", 0.093, 0, 0.448], ["Rh", "4i", 0.1809, 0, 0.9159], ["Rh", "4i", 0.3653, 0, 0.8169], ["Rh", "4i", 0.454, 0, 0.2676]], "relaxed_in": "r²SCAN", "starting_structure": "a calculated one from the Alexandria database"}, "values": {"mean_charges_e": {"V": 1.29, "Ru": 0.18, "Rh": -0.21}, "charges_of_unlike_sites_e": {"Rh1": -0.16, "Rh2": -0.18, "Rh3": -0.23, "Rh4": -0.25}, "mean_basin_volumes_Å3": {"V": 9.0, "Ru": 13.5, "Rh": 14.2}}, "ground_state": {"method": "r²SCAN", "program": "our DFT code", "energy_above_hull_meV_per_atom": 41, "magnetic_order": "none"}, "run_times": {"this_property": ["Our DFT code, r²SCAN single point with Bader charges (11 atoms, 588 k-points): 33 s on 16 vCPUs (Intel Xeon)."]}}